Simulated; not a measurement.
{"formula": "B2O3", "space_group": "P3_121", "property": "effective masses", "method": {"name": "r²SCAN without spin–orbit coupling or phonons, as the bare bands' conductivity masses, averaged over each edge's carriers at 300 K", "program": "The DFT code and BoltzTraP2 26.3.1"}, "notes": ["A carrier's mass is the harmonic mean over directions.", "The distance to the next band is the least at one k-point, among the states within 0.1 eV of the edge.", "Coordinates of k are in the reciprocal axes of the conventional cell.", "The remaining notes are on the crystal's structure and ground state.", "The gap in r²SCAN is typically 20 to 30% too narrow, by our tests."], "caution": "Some of these results are doubtful; see the notes after them.", "structure": {"cell": {"a": 4.344, "c": 8.388}, "sites": [["B", "6c", 0.1675, 0.3973, 0.8914], ["O", "3a", 0.8403, 0, "1/3"], ["O", "6c", 0.1441, 0.5458, 0.4621]], "relaxed_in": "r²SCAN", "starting_structure": "a measured one from the Crystallography Open Database"}, "values": {"electron_mass_mₑ": 2.2, "electron_masses_by_direction_mₑ": {"in the ab plane": 2.0, "along c": 2.7}, "electron_density_of_states_mass_mₑ": 3.2, "effective_density_of_conduction_states_at_300_K_per_cm3": 1.4e+20, "conduction_bottom_at": "A", "distance_to_the_next_conduction_band_eV": 0.0, "hole_mass_mₑ": 9.1, "hole_masses_by_direction_mₑ": {"in the ab plane": 9.4, "along c": 8.7}, "hole_density_of_states_mass_mₑ": 24, "effective_density_of_valence_states_at_300_K_per_cm3": 3e+21, "valence_top_at": "near k = (0.09, 0.35, 0.42)", "distance_to_the_next_valence_band_eV": 0.0}, "ground_state": {"method": "r²SCAN", "program": "dft", "energy_above_hull_meV_per_atom": 0, "magnetic_order": "none"}, "notes_on_the_results": {"notes": ["Two bands meet at the conduction bottom."], "on_the_method": {"known_error": "We have no test on bands as narrow as its holes', whose masses depend strongly on the functional, and whose real carriers often hop as small polarons, while in our tests the electrons' masses of 12 semiconductors were 8% off HSE06's."}}, "run_times": {"this_property": ["r²SCAN single point with band energies, 3 runs (15 atoms, 81 k-points): from 3 s (bands at 1 k-point) to 8 s (bands at 87 k-points) on 4 vCPUs (AMD EPYC), summing to 17 s.", "r²SCAN single point with band energies, 3 runs (15 atoms, 81 k-points): from 8 s to 11 s (both of those: bands at 320 k-points) on 16 vCPUs, summing to 30 s.", "BoltzTraP2, band interpolation and Boltzmann transport (15 atoms, 9 bands, 371 irreducible k-points): 8 s on 4 vCPUs (Intel Xeon).", "Together these used 9.7 vCPU-minutes."]}}